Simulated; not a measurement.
{"series": "Competing phases: rutile TiO₂ with n times 1 Y for Ti and 1 P for Ti, in the lowest arrangement found, stress-free", "what_changes": "the share", "about": "These values are gathered from the members' own records, and the series may have further members that aren't given here. A pair of members is compared in the methods that have both. The methods disagree on it if two put it in opposite orders, each by more than any stated margin, and it's otherwise too close to tell if one is within that margin. Signs are counted likewise. A percentage is null where the mean size is within the margin. Agreement between methods doesn't show that they're right.", "quantities": [{"quantity": "the anatase phase's energy over the rutile one's, in meV per formula unit", "methods_and_checks": [{"for": ["n = 0"], "about": "DFT in VASP at 0 K, in small ordered cells, from structures that the learned potential PET-MAD proposed. Each functional has its own relaxations, but for HSE06, which is on the r²SCAN+rVV10 structures. Of the checks against measurements that bear on such cells, r²SCAN+rVV10 passed none and missed 1, as the members' records say. Every method here puts undoped anatase, brookite and α-PbO₂-type TiO₂ below rutile, though all three are measured to lie above it."}, {"for": ["n = 1 in 16 formula units, Ti₁₄YPO₃₂", "n = 1 in 8 formula units, Ti₆YPO₁₆"], "about": "DFT in VASP at 0 K, in small ordered cells, from structures that the learned potential PET-MAD proposed. Each functional has its own relaxations, but for HSE06, which is on the r²SCAN+rVV10 structures. Of the checks against measurements that bear on such cells, r²SCAN+rVV10 passed none and missed 1, as the members' records say. A doped cell is one arrangement in one shape of cell, either of which can decide the sign of a change. Every method here puts undoped anatase, brookite and α-PbO₂-type TiO₂ below rutile, though all three are measured to lie above it."}], "members": [{"member": "n = 0", "r²SCAN+rVV10": -4.3, "PBEsol": -62.8, "LDA": -34.6, "HSE06": -91.3}, {"member": "n = 1 in 16 formula units, Ti₁₄YPO₃₂", "note": "The rutile cell ends in another form in the LDA than in r²SCAN+rVV10 and PBEsol, so their values are for different structures, in which some distances differ by about 3.2 Å or more, even at one volume. ", "r²SCAN+rVV10": -6.2, "PBEsol": -61.1, "LDA": -26.5, "HSE06": -89.1}, {"member": "n = 1 in 8 formula units, Ti₆YPO₁₆", "note": "As the cell repeats, its added Y and P atoms form endless rows of sites under 4.7 Å apart. The anatase cell is partly rebuilt, since its framework has 1 bond that the ideal phase lacks.", "r²SCAN+rVV10": -15.8, "PBEsol": -62.1, "LDA": -63.9, "HSE06": -60.2}], "agreement": {"margin": 1.5, "all methods": {"on_each_member's_sign": {"agree": 3, "disagree": 0}, "on_each_pair's_order": {"agree": 0, "disagree": 3}}, "PBEsol against r²SCAN+rVV10": {"on_each_member's_sign": {"agree": 3, "disagree": 0}, "on_each_pair's_order": {"agree": 0, "disagree": 1, "too_close_to_tell": 2}, "mean_difference": -53.2, "mean_absolute_difference_as_percent_of_the_mean_size": 607.2, "mean_absolute_difference_in_changes_between_members_as_percent_of_their_mean_size": 106.1}, "LDA against r²SCAN+rVV10": {"on_each_member's_sign": {"agree": 3, "disagree": 0}, "on_each_pair's_order": {"agree": 2, "disagree": 1}, "mean_difference": -32.9, "mean_absolute_difference_as_percent_of_the_mean_size": 375.3, "mean_absolute_difference_in_changes_between_members_as_percent_of_their_mean_size": 241.7}, "HSE06 against r²SCAN+rVV10": {"on_each_member's_sign": {"agree": 3, "disagree": 0}, "on_each_pair's_order": {"agree": 0, "disagree": 3}, "mean_difference": -71.4, "mean_absolute_difference_as_percent_of_the_mean_size": 814.8, "mean_absolute_difference_in_changes_between_members_as_percent_of_their_mean_size": 370.4}}}, {"quantity": "the α-PbO₂-type phase's energy over the rutile one's, in meV per formula unit", "methods_and_checks": [{"for": ["n = 0"], "about": "DFT in VASP at 0 K, in small ordered cells, from structures that the learned potential PET-MAD proposed. Each functional has its own relaxations, but for HSE06, which is on the r²SCAN+rVV10 structures. Of the checks against measurements that bear on such cells, r²SCAN+rVV10 passed none and missed 1, as the members' records say. Every method here puts undoped anatase, brookite and α-PbO₂-type TiO₂ below rutile, though all three are measured to lie above it."}, {"for": ["n = 1 in 16 formula units, Ti₁₄YPO₃₂", "n = 1 in 8 formula units, Ti₆YPO₁₆"], "about": "DFT in VASP at 0 K, in small ordered cells, from structures that the learned potential PET-MAD proposed. Each functional has its own relaxations, but for HSE06, which is on the r²SCAN+rVV10 structures. Of the checks against measurements that bear on such cells, r²SCAN+rVV10 passed none and missed 1, as the members' records say. A doped cell is one arrangement in one shape of cell, either of which can decide the sign of a change. Every method here puts undoped anatase, brookite and α-PbO₂-type TiO₂ below rutile, though all three are measured to lie above it."}], "members": [{"member": "n = 0", "r²SCAN+rVV10": -26.6, "PBEsol": -22.4, "LDA": -28.5, "HSE06": -6.2}, {"member": "n = 1 in 16 formula units, Ti₁₄YPO₃₂", "note": "The rutile cell ends in another form in the LDA than in r²SCAN+rVV10 and PBEsol, so their values are for different structures, in which some distances differ by about 3.2 Å or more, even at one volume. The α-PbO₂-type cell is partly rebuilt, since its framework has 2 bonds that the ideal phase lacks.", "r²SCAN+rVV10": -54.2, "PBEsol": -41.5, "LDA": -48.0, "HSE06": -26.8}, {"member": "n = 1 in 8 formula units, Ti₆YPO₁₆", "note": "As the cell repeats, its added Y and P atoms form endless rows of sites under 4.7 Å apart. The α-PbO₂-type cell ends in another form in PBEsol than in r²SCAN+rVV10 and the LDA, so their values are for different structures, in which some distances differ by about 1.2 Å or more, even at one volume. The α-PbO₂-type cell is partly rebuilt, since in r²SCAN+rVV10 and the LDA its framework has 2 bonds that the ideal phase lacks. The α-PbO₂-type cell is partly rebuilt, since in PBEsol its framework has 4 bonds that the ideal phase lacks. HSE06's energy for the α-PbO₂-type cell isn't for the form that r²SCAN+rVV10 kept, but for another of that functional's relaxed forms, which HSE06 puts 8 meV per formula unit lower. ", "r²SCAN+rVV10": -66.9, "PBEsol": -52.6, "LDA": -72.0, "HSE06": -39.1}], "agreement": {"margin": 1.5, "all methods": {"on_each_member's_sign": {"agree": 3, "disagree": 0}, "on_each_pair's_order": {"agree": 3, "disagree": 0}}, "PBEsol against r²SCAN+rVV10": {"on_each_member's_sign": {"agree": 3, "disagree": 0}, "on_each_pair's_order": {"agree": 3, "disagree": 0}, "mean_difference": 10.4, "mean_absolute_difference_as_percent_of_the_mean_size": 21.1, "mean_absolute_difference_in_changes_between_members_as_percent_of_their_mean_size": 25.1}, "LDA against r²SCAN+rVV10": {"on_each_member's_sign": {"agree": 3, "disagree": 0}, "on_each_pair's_order": {"agree": 3, "disagree": 0}, "mean_difference": -0.267, "mean_absolute_difference_as_percent_of_the_mean_size": 8.9, "mean_absolute_difference_in_changes_between_members_as_percent_of_their_mean_size": 28.0}, "HSE06 against r²SCAN+rVV10": {"on_each_member's_sign": {"agree": 3, "disagree": 0}, "on_each_pair's_order": {"agree": 3, "disagree": 0}, "mean_difference": 25.2, "mean_absolute_difference_as_percent_of_the_mean_size": 51.2, "mean_absolute_difference_in_changes_between_members_as_percent_of_their_mean_size": 18.4}}}]}